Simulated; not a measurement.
{"formula": "Ni3S4", "space_group": "Fd-3m", "property": "relaxed structure and ground state", "method": {"name": "PBE", "program": "dft", "in_general": "The crystal is relaxed with density functional theory in a plane-wave PAW code, using PBE, a GGA functional, with spin. DFT starts from a learned potential's guess (PET-MAD or PET-OMat) where that lies near the starting structure, and from the starting structure too where the guess goes far. A few collinear magnetic orders are tried wherever a moment survives, and the relaxation keeps the starting symmetry unless such an order lowers it. All this is at 0 K, for perfectly ordered crystals, without zero-point energy, spin–orbit coupling, a Hubbard U or long-range dispersion forces."}, "values": {"volume_Å3_per_atom": 15.11, "density_g_per_cm3": 4.78, "formation_energy_eV_per_atom": -0.386, "band_gap_eV": 0.0, "magnetic_order": "none"}, "structure": {"origin_choice": 2, "cell": {"a": 9.458}, "sites": [["Ni", "8a", 0.125, 0.125, 0.125], ["Ni", "16d", 0.5, 0.5, 0.5], ["S", "32e", 0.2586, 0.2586, 0.2586]], "relaxed_in": "PBE", "starting_structure": "a measured one from the Crystallography Open Database", "before_relaxation": {"space_group": "Fd-3m", "origin_choice": 2, "cell": {"a": 9.457}, "sites": [["Ni", "8a", 0.125, 0.125, 0.125], ["Ni", "16d", 0.5, 0.5, 0.5], ["S", "32e", 0.26, 0.26, 0.26]]}}, "measured": ["Measured at an unlisted temperature: a = 9.457 Å (Arkiv for Mineralogi och Geologi 24, 1, 1947; COD 9009863). Cells that old were often given in kX units, and so may be 0.2% too short. The relaxed volume is the same. In the measured cell, the relaxed fractional coordinates put every atom within 0.03 Å of its measured place."], "notes_on_the_results": {"notes": ["Relaxed Ni₃S₄: space group Fd-3m, 14 atoms in the primitive cell, 15.11 Å³ per atom, 4.78 g/cm³", "Neighbours: Ni1 has 4 S at 2.19 Å [NiS₄ tetrahedron]. Ni2 has 6 S at 2.29 Å [NiS₆ octahedron, angles 86 to 94°]. S has 4 Ni (1 at 2.19 and 3 at 2.29 Å). The shortest Ni–Ni distance is 3.34 Å.", "Formation energy: −0.386 eV per atom, from ferromagnetic fcc Ni (space group Fm-3m) and orthorhombic S₈ (space group Fddd).", "Magnetism: no moments. No lower state came from starting with parallel or opposed spins.", "Band gap (PBE): none, so it is a metal. The density of states at the Fermi level, averaged over about 0.1 eV, is 0.65 per eV per atom."]}, "run_times": {"this_calculation": ["PBE single point, 11 runs (14 atoms): from 5 s (6×6×6 k-mesh, light settings) to 20 s (6×6×6 k-mesh, spin-polarised, light settings) on 4 vCPUs (AMD EPYC), summing to 1.7 min.", "PBE single point, 3 runs (28 atoms, 108 k-points, spin-polarised, light settings): 19 to 40 s each on 16 vCPUs, summing to 79 s.", "PBE relaxation (14 atoms, 6×6×6 k-mesh, 5 steps): 7 s on 4 vCPUs (AMD EPYC).", "PBE single point with band energies (14 atoms, 6×6×6 k-mesh, bands at 45 k-points): 9 s on 4 vCPUs (AMD EPYC).", "Together these used 29 vCPU-minutes."]}}